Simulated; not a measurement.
{"formula": "Zn2AlO2N", "space_group": "Cmc2_1", "property": "spontaneous polarisation and its reversal", "method": {"name": "r²SCAN, by the Berry phase along a path from a relaxed non-polar structure, at 0 K", "program": "The DFT code, with our own scripts for that structure, the path, the branch and the barrier", "known_error": "In our tests on 22 ferroelectric phases, the polarisation at 0 K was typically 28% from the one measured at finite temperature and usually too high, by half or more in all five with barriers under 5 meV per atom. At worst it was 6.6 times the measured one in SrBi₂Ta₂O₉ and 3.5 times in Sn₂P₂S₆, or 1.9 and 2.3 times other published values, which we took up only after seeing those misses. No measurement tests the barrier or the field."}, "notes": ["The polarisation is the change from the reference, a non-polar structure halfway to the reversed crystal, on the one branch that the Berry phase follows over 7 points of a path from there to the crystal, which are interpolated and not relaxed. It is the charge that this route carries, and one that moves other atoms, or turns whole molecules, can give another size or the opposite sign.", "The reference was relaxed with its symmetry held, and is given with its own axes, origin and order of sites.", "The shifts of the crystal's sites run from the reference to the crystal, and are measured from the mean of the O atoms.", "The reference is the top of the path. Another route could be easier.", "The ideal field comes from the path's steepest slope of the energy against the polarisation, with the whole crystal turning over at once. Real crystals switch at far lower fields, by moving the walls between domains, if they don't break down first.", "Of four far references that were found, DFT was given only the nearest two.", "The remaining notes are on the crystal's structure and ground state.", "The gap of an oxide of Zn, Cd, In or tetravalent Sn in r²SCAN is often half the real one."], "caution": "Some of these results are doubtful; see the notes after them.", "values": {"spontaneous_polarisation_μC_per_cm2": 101, "switching_barrier_upper_bound_meV_per_atom": 136, "polar_well_depth_upper_bound_meV_per_atom": 136, "ideal_switching_field_upper_bound_MV_per_cm": 38.1, "its_components_along_the_axes_μC_per_cm2": {"c": -101}, "quanta_between_branches_μC_per_cm2": {"c": 61.2}, "shifts_along_the_polarisation_Å": {"Zn": 0.54, "Al": 0.56, "O": 0.0, "N": -0.19}, "reference_band_gap_eV": 1.93, "reference_energy_above_the_crystal_meV_per_atom": 136, "reference_structure": {"space_group": "Cmcm", "cell": {"a": 10.02, "b": 5.843, "c": 4.419}, "sites": [["Zn", "8g", 0.163, 0.1687, 0.25], ["Al", "4c", 0, 0.6607, 0.25], ["O", "8g", 0.157, 0.823, 0.25], ["N", "4c", 0, 0.3459, 0.25]]}}, "structure": {"cell": {"a": 9.463, "b": 5.531, "c": 5.169}, "sites": [["Zn", "8b", 0.1594, 0.1751, 0], ["Al", "4a", 0, 0.3406, 0.4963], ["O", "8b", 0.1551, 0.1761, 0.6045], ["N", "4a", 0, 0.3548, 0.1405]], "relaxed_in": "r²SCAN", "starting_structure": "a calculated one from the Alexandria database"}, "ground_state": {"method": "r²SCAN", "program": "dft", "energy_above_hull_meV_per_atom": 10, "magnetic_order": "none"}, "notes_on_the_results": {"notes": ["The path has a gap at every point that was calculated.", "Another reference, in space group I4/mmm, lies 236 meV per atom above the crystal. Its unrelaxed path's barrier is 307 meV per atom. It gives the same polarisation.", "The search went on to far references, which take a large shear, or a shift of over 1.2 Å for some atom or 0.56 Å as a root mean square, but any that DFT was given couldn't be relaxed, or changed too far as it relaxed."]}, "run_times": {"this_property": ["r²SCAN relaxation, 6 runs (12 atoms): from 8 s (80 k-points, 3 steps) to 69 s (72 k-points, 23 steps) on 4 vCPUs (AMD EPYC), summing to 2.3 min.", "r²SCAN relaxation, 4 runs (12 atoms): from 16 s (294 k-points, 8 steps) to 24 s (576 k-points, 6 steps) on 16 vCPUs (AMD EPYC), summing to 82 s.", "r²SCAN single point, 4 runs: from 6 s (6 atoms, 675 k-points) to 31 s (12 atoms, 324 k-points) on 4 vCPUs (AMD EPYC), summing to 70 s.", "r²SCAN single point with band energies, 6 runs: from 5 s (6 atoms, 243 k-points, bands at 30 k-points) to 10 s (12 atoms, 80 k-points, bands at 79 k-points) on 4 vCPUs (AMD EPYC), summing to 43 s.", "r²SCAN single point with Berry-phase polarisation, 14 runs (12 atoms): from 28 s (288 k-points) to 67 s (8×8×8 k-mesh) on 4 vCPUs (AMD EPYC), summing to 11 min.", "The learned potential PET-OMat, screening of polarisation-switching paths (12 atoms, 4 paths): 25 s on 4 vCPUs (AMD EPYC).", "Together these used 83 vCPU-minutes."]}}